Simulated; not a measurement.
{"formula": "RbNaNiP2", "space_group": "Cmcm", "property": "effective masses", "method": {"name": "r²SCAN without spin–orbit coupling or phonons, as the bare bands' conductivity masses, averaged over each edge's carriers at 300 K", "program": "The DFT code and BoltzTraP2 26.3.1", "known_error": "We have no test on the edges of a gap that may lie between d levels, whose masses depend strongly on the functional."}, "notes": ["A carrier's mass is the harmonic mean over directions.", "The distance to the next band is the least at one k-point, among the states within 0.1 eV of the edge.", "Coordinates of k are in the reciprocal axes of the conventional cell."], "caution": "Some of these results are doubtful; see the notes after them.", "values": {"electron_mass_mₑ": 1.3, "electron_masses_by_direction_mₑ": {"along a": 0.89, "along c": 1.4, "along b": 2.0}, "electron_density_of_states_mass_mₑ": 3.8, "effective_density_of_conduction_states_at_300_K_per_cm3": 1.9e+20, "conduction_bottom_at": "zone-boundary point k = (0.5, 0.5, 0)", "distance_to_the_next_conduction_band_eV": 0.0, "hole_mass_mₑ": 0.99, "hole_masses_by_direction_mₑ": {"along c": 0.36, "along b": 5.6, "along a": 12}, "hole_density_of_states_mass_mₑ": 2.5, "effective_density_of_valence_states_at_300_K_per_cm3": 1e+20, "valence_top_at": "zone-boundary point k = (0, 1, 0)", "distance_to_the_next_valence_band_eV": 0.71}, "structure": {"cell": {"a": 6.559, "b": 12.188, "c": 5.545}, "sites": [["Rb", "4c", 0, 0.396, 0.25], ["Na", "4c", 0, 0.7908, 0.25], ["Ni", "4a", 0, 0, 0], ["P", "8g", 0.1658, 0.1124, 0.25]], "relaxed_in": "r²SCAN", "starting_structure": "a calculated one, made by putting other elements into a structure from the Materials Project or the Crystallography Open Database and relaxing it with the learned potential PET-OMat"}, "ground_state": {"method": "r²SCAN", "program": "dft", "energy_above_hull_meV_per_atom": 0, "magnetic_order": "none"}, "notes_on_the_results": {"notes": ["HSE06 puts the conduction bottom at Γ, so the electrons' masses may differ from these.", "The gap of these bands, 0.79 eV, is well under HSE06's with spin–orbit coupling, 1.76, but HSE06 can overstate the gaps of such compounds, so either may be the nearer.", "The remaining notes are on the crystal's structure and ground state.", "At its size, the gap in r²SCAN is typically 20 to 40% too narrow, by our tests, and can be under half the real one."]}, "run_times": {"this_property": ["r²SCAN single point with band energies (10 atoms, 120 k-points, bands at 51 k-points): 18 s on 4 vCPUs (Intel Xeon).", "r²SCAN single point with band energies, 5 runs (10 atoms, 120 k-points): from 6 s (bands at 282 k-points) to 29 s (bands at 251 k-points) on 16 vCPUs, summing to 69 s.", "BoltzTraP2, band interpolation and Boltzmann transport (10 atoms, 5 bands, 792 irreducible k-points): 21 s on 4 vCPUs (AMD EPYC).", "Together these used 21 vCPU-minutes."]}}